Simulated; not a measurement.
{"material": "amorphous SiO₂/largely crystalline HfO₂ with an oxide layer of 75% La and 25% Dy", "family": "dipole layers between amorphous silica and largely crystalline hafnia", "design": {"dopant": "La", "codopant": "Dy", "share": 25}, "added_cations_1e14_per_cm2": {"Dy": 1.81, "La": 5.44}, "method": "Learned potentials made this structure. NEP89 quenched the two films, and PET-MAD relaxed them, and then, with every mass set to 25 u, melted the middle of the stack at 5000 K, held it at 3200 K for 4.5 ps, cooled it to 1400 K in 9 ps and then to 100 K, and relaxed it. r²SCAN in our DFT code at 500 eV (PAW, Γ point, dipole correction) then relaxed it for up to 12 steps, towards 0.12 eV/Å. Atoms tagged 0 stayed where the potentials put them, and those tagged 2 moved as one body. The undoped stacks' and crystalline oxides' values were calculated beforehand in our DFT code, with the same PAW files. A threshold shift is the vacuum step of a blank, which is the same stack with a layer of HfO₂, less this stack's. The learned potential is poor for open 4f shells, so it melted Y in place of Dy, and only the DFT relaxation tells the two apart. There Dy is trivalent, with its 4f electrons held in the core, so their levels are left out of the gap.", "check_against_measurements": "This method missed its check: for six elements, differences between mean shifts were 0.32 V off, where 0.25 was allowed and predicting no change gives 0.44. That supports a large change's direction, and not its size. The other quantities are unchecked. Measured with Dy alone, in other stacks: about −0.25 V from a 1 nm cap, of which an unknown share reached the interface (Van Elshocht et al., Journal of Vacuum Science and Technology B 27, 209, 2009).", "limits": "There is no silicon channel, gate metal or fixed charge, and the layer was put at the interface by hand. The potentials have no explicit long-range electrostatics. PET-MAD's energies favour large dipoles more than r²SCAN's do, so it probably exaggerates differences between layers. The slab's free faces can set its gap. The melt's height is fixed by an assumed volume for each oxide, which the added thickness mostly repeats.", "note": "This is one small glass. Its step scatters from glass to glass by 0.6 to 1.2 V, depending on the layer, so only the mean of many is a prediction. A state's shares are as our DFT code divides it among the atoms, and another division would give other shares.", "caution": "Some of these results are doubtful; see the notes after them.", "zero_of_the_shifts": "The blank only adds HfO₂ to HfO₂, which should shift nothing, yet its vacuum step lies 0.26 ± 0.05 V from that of the stack with no layer, for an unknown cause. So the zero of these shifts is unsure by about that much, and those from the blank were mostly more negative than the measured ones.", "threshold_shift_of_all_cells_V": {"mean": -0.62, "standard_error": 0.06, "cells": 127, "mean_from_the_stack_with_no_layer": -0.359}, "r2SCAN": {"vacuum_step_hafnia_less_silica_eV": 0.083, "slab_gap_eV": 4.123, "highest_filled_state_shares": {"O": 0.94, "Si": 0.0, "Hf": 0.04, "La": 0.02, "Dy": 0.0}, "lowest_empty_state_shares": {"O": 0.34, "Si": 0.0, "Hf": 0.42, "La": 0.24, "Dy": 0.0}, "threshold_shift_V": -0.537, "largest_force_left_eV_per_angstrom": 0.511, "dopants": {"Dy": {"effective_coordination_number": 5.89, "oxygen_bond_angstrom": 2.301, "share_of_its_oxygens_on_Si": 0.77, "share_of_its_oxygens_on_Hf": 0.46}, "La": {"effective_coordination_number": 5.97, "oxygen_bond_angstrom": 2.441, "share_of_its_oxygens_on_Si": 0.42, "share_of_its_oxygens_on_Hf": 0.61}}, "Si_O_Si_bridges": 41, "oxygens_on_one_Si": 14, "O_O_bonds": 0}, "structure_from_the_learned_potentials": {"cell_angstrom": [10.5, 10.5, 30.0], "elements": "O O Si Si Si O O O Si O O Si O O Si O Si O Si Si O O O O O Si O Si O O O O Si O Si Si O O Si O O O O Si O O O O O O Si O O Si O O O O O O Si O Si O Si Si O O O Si Si O O O O O O O Hf O O Hf O Hf O Hf Hf O Hf O Hf Hf O O Hf O O O Hf O O O O O O Hf O O Hf O O Hf O O Hf O Hf O Hf O Hf Hf Hf O Hf O Hf O O O Hf O O O O O O O O O Hf O O Hf La La O La O La O O Dy O O La O La O O O O O Dy", "tags": "11100011100110011011101000011110000000100010011110101111001111101011100022111121112122111221121122212221122111211111211112212211121212112211111211111111111111111111", "positions_angstrom": [[5.348, 6.61, 10.034], [10.254, 1.149, 9.682], [2.016, 7.818, 11.701], [5.177, 0.056, 7.053], [10.236, 8.836, 7.439], [8.065, 0.122, 8.752], [5.818, 2.629, 12.831], [2.08, 9.079, 12.82], [3.128, 5.21, 16.184], [1.141, 4.42, 7.832], [4.697, 5.555, 5.872], [2.883, 2.555, 11.72], [0.233, 0.252, 12.944], [2.021, 5.082, 5.468], [1.091, 3.98, 6.266], [9.644, 1.82, 16.434], [4.963, 7.821, 11.081], [6.965, 6.523, 7.016], [9.336, 10.319, 9.823], [4.923, 5.091, 9.669], [0.923, 6.085, 9.586], [5.476, 10.496, 8.616], [8.773, 6.738, 9.515], [4.266, 1.364, 6.654], [8.49, 2.088, 7.023], [3.159, 6.142, 5.998], [2.283, 10.496, 5.682], [6.581, 10.421, 9.92], [4.157, 2.04, 10.85], [1.728, 2.56, 10.528], [5.686, 4.106, 10.739], [9.384, 10.019, 6.643], [2.674, 8.983, 6.196], [4.204, 9.258, 6.773], [2.622, 1.268, 6.666], [8.585, 3.684, 6.679], [8.774, 4.814, 7.86], [2.877, 6.382, 7.585], [1.406, 1.211, 9.678], [6.706, 0.15, 6.446], [2.934, 7.616, 5.314], [1.292, 8.655, 7.028], [9.127, 9.987, 14.865], [8.154, 0.487, 7.174], [1.854, 2.555, 6.088], [5.405, 7.437, 12.577], [3.3, 4.891, 9.579], [6.353, 2.939, 15.336], [8.193, 9.977, 10.906], [9.471, 7.399, 7.246], [5.628, 2.54, 11.218], [7.084, 4.106, 6.088], [9.796, 5.749, 11.791], [9.125, 6.303, 13.224], [5.819, 9.214, 10.756], [6.683, 8.215, 15.74], [10.009, 3.853, 5.833], [5.543, 4.683, 8.236], [2.626, 1.308, 12.767], [0.486, 7.977, 11.061], [10.166, 6.65, 10.457], [8.1, 1.86, 13.607], [1.697, 0.092, 12.305], [2.164, 1.002, 8.226], [6.567, 1.911, 14.147], [2.068, 5.464, 8.648], [10.227, 6.243, 14.483], [1.802, 10.485, 10.676], [6.06, 0.414, 14.524], [8.352, 6.4, 7.878], [6.032, 5.204, 6.762], [10.206, 9.215, 9.019], [9.38, 3.298, 23.041], [1.874, 10.159, 22.422], [7.491, 9.012, 20.887], [10.408, 8.66, 20.423], [1.015, 8.068, 16.265], [2.291, 5.2, 20.763], [3.317, 8.559, 22.871], [9.964, 0.065, 18.95], [7.574, 0.074, 18.193], [8.637, 8.979, 19.084], [9.958, 8.643, 24.686], [5.84, 3.656, 21.605], [1.905, 1.564, 24.347], [3.086, 1.523, 22.684], [1.976, 9.493, 17.318], [5.09, 5.719, 21.579], [7.22, 6.785, 17.077], [4.134, 3.341, 22.837], [8.691, 1.38, 22.837], [6.817, 6.856, 20.397], [9.996, 1.678, 21.14], [6.815, 4.715, 23.582], [5.963, 10.225, 21.779], [7.564, 4.63, 21.046], [9.771, 6.993, 22.8], [7.217, 7.706, 24.612], [5.942, 6.579, 23.661], [7.71, 5.67, 13.525], [9.885, 10.134, 22.546], [1.509, 3.515, 22.548], [1.986, 8.611, 24.501], [6.813, 1.875, 21.973], [7.562, 3.02, 18.63], [0.631, 6.885, 24.261], [1.728, 6.775, 22.562], [2.175, 1.698, 20.94], [8.627, 4.632, 19.255], [6.59, 5.554, 18.813], [1.897, 4.99, 24.57], [0.644, 0.066, 20.684], [3.826, 5.58, 17.569], [6.595, 1.44, 10.54], [1.107, 3.481, 20.41], [8.722, 6.801, 19.837], [8.724, 5.203, 22.802], [4.744, 0.239, 20.341], [3.617, 1.54, 19.318], [2.01, 6.486, 12.508], [0.626, 6.813, 20.762], [3.028, 5.136, 22.862], [0.517, 3.347, 24.242], [6.143, 5.514, 16.054], [8.387, 8.502, 23.207], [9.9, 1.382, 24.529], [8.91, 1.62, 18.191], [10.129, 4.991, 20.943], [1.078, 6.694, 18.771], [7.384, 10.296, 23.205], [9.772, 1.364, 14.433], [9.921, 5.173, 24.582], [0.646, 2.883, 14.424], [5.401, 8.351, 22.424], [7.486, 6.855, 22.31], [4.28, 1.358, 17.498], [3.946, 6.726, 23.922], [4.312, 10.483, 23.109], [10.142, 3.268, 18.921], [3.085, 3.884, 12.543], [0.096, 6.471, 17.008], [4.879, 3.049, 20.01], [8.888, 5.406, 17.355], [0.692, 10.232, 24.135], [3.699, 6.911, 19.314], [5.553, 3.647, 17.395], [1.466, 5.092, 16.334], [1.645, 2.474, 16.549], [2.798, 8.143, 20.951], [5.689, 9.975, 16.911], [3.733, 8.716, 17.56], [2.011, 0.08, 19.031], [0.191, 8.716, 14.28], [6.517, 8.047, 18.655], [3.366, 5.993, 14.814], [5.513, 5.185, 13.837], [9.042, 7.918, 13.03], [7.122, 9.04, 13.542], [3.546, 3.664, 15.872], [3.357, 8.041, 10.804], [1.698, 0.228, 15.888], [9.062, 7.944, 17.412], [2.284, 3.075, 18.826], [1.563, 4.884, 13.787]]}, "structure_after_r2SCAN": {"cell_angstrom": [10.5, 10.5, 30.0], "elements": "O O Si Si Si O O O Si O O Si O O Si O Si O Si Si O O O O O Si O Si O O O O Si O Si Si O O Si O O O O Si O O O O O O Si O O Si O O O O O O Si O Si O Si Si O O O Si Si O O O O O O O Hf O O Hf O Hf O Hf Hf O Hf O Hf Hf O O Hf O O O Hf O O O O O O Hf O O Hf O O Hf O O Hf O Hf O Hf O Hf Hf Hf O Hf O Hf O O O Hf O O O O O O O O O Hf O O Hf La La O La O La O O Dy O O La O La O O O O O Dy", "tags": "11100011100110011011101000011110000000100010011110101111001111101011100022111121112122111221121122212221122111211111211112212211121212112211111211111111111111111111", "positions_angstrom": [[5.293, 6.602, 9.944], [10.237, 1.122, 9.677], [1.995, 7.698, 11.516], [5.177, 0.056, 7.053], [10.236, 8.836, 7.439], [8.065, 0.122, 8.752], [5.628, 2.682, 12.953], [2.066, 8.902, 12.686], [2.555, 5.083, 15.796], [1.141, 4.42, 7.832], [4.697, 5.555, 5.872], [2.779, 2.426, 11.762], [0.079, -0.008, 12.527], [2.021, 5.082, 5.468], [1.091, 3.98, 6.266], [9.415, 1.543, 15.921], [4.805, 7.86, 10.876], [6.965, 6.523, 7.016], [9.315, 10.302, 9.836], [4.882, 5.064, 9.649], [0.881, 6.175, 9.484], [5.476, 10.496, 8.616], [8.704, 6.733, 9.499], [4.266, 1.364, 6.654], [8.49, 2.088, 7.023], [3.159, 6.142, 5.998], [2.283, 10.496, 5.682], [6.565, 10.45, 9.926], [4.094, 1.947, 10.938], [1.679, 2.5, 10.531], [5.548, 4.078, 10.77], [9.384, 10.019, 6.643], [2.674, 8.983, 6.196], [4.204, 9.258, 6.773], [2.622, 1.268, 6.666], [8.585, 3.684, 6.679], [8.774, 4.814, 7.86], [2.877, 6.382, 7.585], [1.386, 1.167, 9.66], [6.706, 0.15, 6.446], [2.934, 7.616, 5.314], [1.292, 8.655, 7.028], [8.854, 9.68, 14.36], [8.154, 0.487, 7.174], [1.854, 2.555, 6.088], [5.04, 7.498, 12.411], [3.264, 4.854, 9.571], [6.491, 2.192, 15.625], [8.119, 9.975, 10.876], [9.471, 7.399, 7.246], [5.535, 2.524, 11.319], [7.084, 4.106, 6.088], [9.743, 5.495, 11.634], [8.643, 5.992, 12.881], [5.76, 9.202, 10.679], [6.061, 8.007, 15.275], [10.009, 3.853, 5.833], [5.543, 4.683, 8.236], [2.484, 1.152, 12.765], [0.338, 7.875, 11.161], [10.091, 6.566, 10.415], [7.714, 1.402, 13.348], [1.65, -0.086, 12.191], [2.164, 1.002, 8.226], [6.308, 1.664, 14.12], [2.068, 5.464, 8.648], [9.696, 6.014, 14.183], [1.854, 10.407, 10.567], [5.462, 0.271, 14.19], [8.352, 6.4, 7.878], [6.032, 5.204, 6.762], [10.206, 9.215, 9.019], [8.631, 3.166, 22.529], [1.125, 10.026, 21.911], [6.77, 8.881, 20.368], [9.716, 8.556, 19.816], [0.359, 7.852, 15.753], [1.569, 5.055, 20.268], [2.568, 8.426, 22.359], [9.052, 0.108, 18.572], [6.893, -0.157, 17.477], [7.924, 8.87, 18.561], [9.21, 8.51, 24.174], [5.115, 3.519, 21.131], [1.156, 1.431, 23.836], [2.337, 1.39, 22.173], [1.261, 9.288, 16.82], [4.363, 5.594, 21.044], [6.61, 6.597, 16.613], [3.385, 3.208, 22.325], [7.942, 1.247, 22.325], [6.158, 6.702, 19.885], [9.411, 1.608, 20.748], [6.066, 4.582, 23.07], [5.225, 10.075, 21.271], [6.838, 4.489, 20.555], [9.022, 6.86, 22.288], [6.468, 7.573, 24.1], [5.193, 6.446, 23.149], [7.264, 5.268, 13.001], [9.136, 10.001, 22.034], [0.761, 3.382, 22.036], [1.237, 8.478, 23.989], [6.05, 1.733, 21.472], [6.889, 2.813, 18.258], [-0.118, 6.752, 23.749], [0.979, 6.642, 22.05], [1.503, 1.541, 20.406], [7.974, 4.424, 18.794], [5.962, 5.379, 18.304], [1.148, 4.857, 24.058], [-0.095, -0.036, 20.152], [3.273, 5.379, 17.183], [6.519, 1.454, 10.594], [0.372, 3.301, 19.888], [8.066, 6.653, 19.399], [7.976, 5.07, 22.29], [4.113, 0.018, 19.712], [2.929, 1.367, 18.836], [2.095, 6.24, 12.059], [-0.138, 6.682, 20.231], [2.279, 5.002, 22.35], [-0.232, 3.214, 23.73], [5.651, 5.211, 15.552], [7.638, 8.369, 22.696], [9.152, 1.249, 24.017], [8.098, 1.486, 17.409], [9.42, 4.818, 20.429], [0.387, 6.504, 18.268], [6.635, 10.163, 22.693], [9.529, 1.107, 13.985], [9.172, 5.04, 24.07], [0.258, 2.722, 13.815], [4.652, 8.218, 21.912], [6.736, 6.728, 21.806], [3.542, 1.259, 16.984], [3.198, 6.593, 23.411], [3.564, 10.35, 22.597], [9.432, 3.057, 18.411], [2.942, 3.774, 12.548], [-0.544, 6.238, 16.478], [4.182, 2.872, 19.518], [8.258, 5.206, 16.898], [-0.056, 10.099, 23.623], [2.976, 6.694, 18.931], [4.946, 3.48, 17.033], [0.911, 4.843, 15.914], [1.293, 2.244, 16.046], [2.03, 8.036, 20.45], [4.907, 9.756, 16.453], [2.988, 8.514, 17.138], [1.22, -0.012, 18.449], [-0.162, 8.399, 13.682], [5.864, 7.876, 18.139], [2.728, 6.037, 14.533], [4.854, 5.311, 13.439], [8.55, 7.582, 12.573], [6.846, 9.042, 13.281], [3.104, 3.61, 15.337], [3.222, 8.068, 10.489], [1.239, -0.047, 15.298], [8.424, 7.741, 16.953], [1.616, 2.922, 18.315], [1.079, 4.762, 13.353]]}, "notes_on_the_results": {"known_limit": "Where our DFT code holds a lanthanide's 4f shell in the core, it uses pslibrary's PAW files with an added f projector. That projector was set by agreement with VASP, so a repeat in VASP isn't wholly independent. "}, "run_times": ["melt and quench of 2 cells with the learned potential PET-MAD, 64 runs (164 atoms): 2,838 to 6,521 s each on 4 vCPUs (AMD EPYC, Intel Xeon).", "r²SCAN relaxation in our DFT code, 127 runs (164 atoms): 148 to 838 s each on 16 vCPUs (AMD EPYC, Intel Xeon).", "HSE06 single point in our DFT code, 4 runs (164 atoms): 502 to 893 s each on 16 vCPUs (AMD EPYC, Intel Xeon)."]}